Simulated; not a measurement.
{"fragment": "I", "formula": "I", "covered_by": "(EtCp)*, 3 in the cell, or 1.9 a nm²", "abbreviations": {"EtCp": "ethylcyclopentadienyl, C7H9"}, "face": "Rh(111)", "about": "Part of a network of reactions for the thermal atomic layer deposition of Rh on itself. The slab was cut from the crystal at rev-vdW-DF2's lattice (a = 3.811 Å), and is 6.6 Å thick, with its lowest 50% of atoms held. In rev-vdW-DF2's tests of this slab with Cl, CO and an adatom, a finer k-mesh than the energies' moved an energy of adsorption by up to 0.01 eV (0.6%), a wider cell (where the site was the same) by 0.04 eV (2.1%), and more held layers by 0.06 eV (3.0%), where the percentages are of those energies' mean size. The clean slab has no moment in rev-vdW-DF2, but r²SCAN+rVV10 has a magnetic state that is 3 meV an atom lower, which isn't used.", "method": "Plane-wave PAW DFT in our DFT code. rev-vdW-DF2 made the structures and vibrations, from starts that learned potentials proposed, and r²SCAN+rVV10, optB88-vdW and RPBE are single points on those structures. optB88-vdW is close kin to rev-vdW-DF2, so their agreement shows little. RPBE has no dispersion, so it binds large fragments too weakly, to the slab and to each other. A star marks what is adsorbed. Energies are electronic, with no zero-point energy unless they say so. PET-MAD ran with D3 dispersion. The slab is Rh100, with its lowest 50 atoms held, in a cell of 1.57 nm² by 25 Å, with a dipole correction. Its k-mesh is 2×2 shifted for structures and 3×3 for energies, which are extrapolated from a Gaussian smearing of 0.2 eV. Each energy had a search for lower electronic states. rev-vdW-DF2's also tested for a magnet, and the other methods have spin only where it found one. In a bond or a structure the slab's atoms are marked (s) and the layer's (l), and z is from the slab's highest atom under the layer alone. Atoms count as bonded within 1.22 times the sum of their covalent radii plus 0.1 Å, and hollows of different stacking aren't told apart. Wavenumbers are with the slab held still, so by the reduced mass the stretch of a bond to one of its atoms is too low, by up to about half where that atom is much the lighter. The layer is held still too, so the stretch of a heavy atom's bond to one of its light atoms can be several times too low. The layer's copies are spectators, and whatever the equation names is added to them. Every structure has that same count, which stay whole on the slab but are arranged anew, and its energy is taken against the layer alone, as its own search arranged it, which needn't be the lowest way. What is added can squeeze the spectators into the rest of a small cell, which can cost more than on a wide face at this coverage. Only a metal atom that is added, bare or in a complex, may bond to spectators, and not if one of its ligands is their like. Any other bond to one counts as another species, and so as another step. Whether such a layer would form, or last at a process's temperature, isn't tested here.", "the_layer_alone_in_rev-vdW-DF2": {"copies_by_their_bonds": {"C to 1 Rh (×5)": 3}}, "known_errors": ["Against 9 binding energies of H, O and small molecules on Ru, Rh and Ir, derived from measurements, the mean absolute error was 0.33 eV (29% of the mean size) in rev-vdW-DF2, 0.49 (43%) in r²SCAN+rVV10, 0.33 (29%) in optB88-vdW and 0.29 (25%) in RPBE. In rev-vdW-DF2, all of them were too strong. RPBE's error is mostly that of NH₃ and two alkanes, which it binds too weakly or not at all. In rev-vdW-DF2, 7 differences between them of over 0.2 eV (0.61 on average) were 25% off, and 100% had the right sign. So rev-vdW-DF2 missed our pass mark (0.2 eV and 25%, with differences under 50% off and 85% right in sign). Trends between faces are barely tested. No measured case had a halogen, a precursor or a large ligand, or was on Mo or a compound.", "That check is of clean faces. Among spectators only two values were checked, water's binding among O on Ru and CO's barrier to burning among O on Rh (with 0.44 of a layer, against the measured 0.5), and the mean absolute error was 0.18 eV (20% of the mean size) in rev-vdW-DF2, 0.33 (37%) in r²SCAN+rVV10, 0.18 (21%) in optB88-vdW and 0.27 (30%) in RPBE. These are too few for a pass.", "A lower arrangement may exist. A fragment that is no step's reactant has seldom had such a start.", "Of 161 random states and tops on covered faces, a search twice as long from another seed found one lower by over 0.1 eV for 29 (18%), by 1.12 eV at most, and only a higher one for 25. It found one for 1 of the 2 that had none.", "In 14 random cases with no spin in the narrower cells, VASP's r²SCAN+rVV10 gave the saddles' heights over their two ends within 0.008 eV of this program's on average (1.0% of their mean size), and 0.04 eV at worst."], "search": "The learned potential PET-MAD relaxed 73 starts, and then 32 changes to the lowest. Another learned potential relaxed the lowest again. DFT relaxed 4 of the proposed structures.", "reaction": "I(g) → I*", "its_energy_eV": {"covered": {"rev-vdW-DF2": -3.29, "r²SCAN+rVV10": -3.49, "optB88-vdW": -3.24, "RPBE": -2.54, "range": "0.95 eV, 30% of their mean size (0.25 eV without RPBE)", "signs": "agree"}, "clean": {"rev-vdW-DF2": -3.4, "r²SCAN+rVV10": -3.62, "optB88-vdW": -3.31, "RPBE": -2.64}}, "rise_from_the_clean_face_eV": {"rev-vdW-DF2": 0.1, "r²SCAN+rVV10": 0.13, "optB88-vdW": 0.07, "RPBE": 0.11, "range": "0.06 eV, 59% of their mean size (0.06 eV without RPBE)", "signs": "agree"}, "in_rev-vdW-DF2": {"bonded": "I to 3 Rh", "bonded_on_the_clean_face": "I to 3 Rh", "bonds_to_the_slab_Å": {"I1–Rh(s)": [2.69, 2.71, 2.73]}, "bader_charge_e": -0.13, "work_function_eV": {"the_layer_alone": 3.77, "with_it": 3.8}, "wavenumbers_cm-1": "56 69 116", "to_the_nearest_spectators_Å": ["I1–H(l) 3.23", "I1–H(l) 3.28", "I1–H(l) 3.75"], "structure_Å": "I1 0.00 0.00 1.98; Rh(s) 0.03 -1.55 -0.21; Rh(s) -1.34 0.85 -0.21; Rh(s) 1.41 0.85 -0.20; H(l) 0.49 2.71 3.68; H(l) 2.95 -1.42 2.21; H(l) -3.16 2.01 2.27"}, "notes": ["Some of the clean face's values are from a cell of another width."], "run_times": ["a search for a fragment's layers with the learned potential PET-MAD (196 atoms): 5,414 s on 16 vCPUs (AMD EPYC).", "anneals by molecular dynamics, and relaxations with a learned potential, and not DFT (148 atoms): 151 s on one shared H100.", "relaxations with a learned potential, and not DFT, 2 runs (148 to 149 atoms): 1 to 2 s each on one shared H100.", "rev-vdW-DF2 relaxation of a slab in our DFT code, 8 runs (148 to 149 atoms): 222 to 1,040 s each on 16 vCPUs (AMD EPYC, Intel Xeon).", "rev-vdW-DF2 single point on a slab in our DFT code, with a search for lower electronic states, 4 runs (148 to 149 atoms): 108 to 1,848 s each on 16 vCPUs (AMD EPYC, Intel Xeon).", "a search for a fragment's poses with the learned potential PET-MAD (101 atoms): 93 s on 16 vCPUs (Intel Xeon).", "a search for a fragment's poses among spectators with the learned potential PET-MAD (149 atoms): 580 s on 16 vCPUs (Intel Xeon).", "r²SCAN+rVV10 single point on a slab in our DFT code, with a search for lower electronic states, 2 runs (148 to 149 atoms): 421 to 562 s each on 16 vCPUs (AMD EPYC).", "optB88-vdW single point on a slab in our DFT code, with a search for lower electronic states, 2 runs (148 to 149 atoms): 170 to 185 s each on 16 vCPUs (AMD EPYC, Intel Xeon).", "RPBE single point on a slab in our DFT code, with a search for lower electronic states, 2 runs (148 to 149 atoms): 149 to 162 s each on 16 vCPUs (AMD EPYC).", "rev-vdW-DF2 force constants of an adsorbate by finite differences in our DFT code (149 atoms): 221 s on 16 vCPUs (AMD EPYC)."]}